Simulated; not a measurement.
{"formula": "Ca2Mg3Rh", "space_group": "R-3m", "property": "relaxed structure and formation energy", "method": {"name": "r²SCAN", "program": "dft", "known_error": "On alloys and other crystals with few anions or none in our tests, it missed measured formation enthalpies by 0.05 eV per atom and volumes by 1.5% on average. Its competing phases and elements may have used any of our builds. Put on one zero, their energies agreed within 0.13 meV per atom in nine of ten, but about one magnetic run in fifty ended in another state."}, "notes": ["A learned potential took the relaxation's first steps, and DFT finished it. No distortion of lower symmetry was looked for, except any that an order of spins or orbitals brings, so the crystal may be unstable against one.", "The hull is built from a list of measured and predicted phases of these elements, in the same method. Most of those were relaxed by a learned potential and then loosely by DFT, which in a few left the potential's cell as it was.", "In our tests the cohesive energies of 22 transition metals missed by 0.4 eV per atom on average, and a compound carries its elements' errors in proportion.", "The states at the Fermi level are averaged over about 0.1 eV.", "The formation energy is relative to fcc Ca, hcp Mg and fcc Rh.", "Our list of phases has no other structure of this formula, so none was compared.", "The calculation leaves out spin–orbit coupling, which is strong on Rh, and can change or remove the moments, and with them the order and any gap.", "r²SCAN can give a metal moments that are too large, or that the real one lacks, and can choose the wrong order."], "values": {"formation_energy_eV_per_atom": -0.194, "energy_above_hull_meV_per_atom": 98, "cohesive_energy_eV_per_atom": 2.65, "band_gap_eV": 0.0, "states_at_fermi_level_per_eV_per_atom": 0.3, "unenhanced_sommerfeld_coefficient_mJ_per_K2_per_mol_of_atoms": 0.71, "density_g_per_cm3": 2.98, "volume_Å3_per_atom": 23.77, "magnetic_order": "ferromagnetic", "kind_of_order_is_decided_in_this_method": true, "net_moment_μB_per_formula_unit": 1.06, "dimensions_of_bonding": 3, "is_polar": false, "nearest_neighbours_Å": {"Mg–Rh": 2.87, "Ca–Mg": 3.31}, "neighbours": {"Ca": "9 Mg (3 at 3.31 and 6 at 3.47 Å), 3 Rh at 3.50 Å and 4 Ca (1 at 3.52 and 3 at 3.62 Å)", "Mg": "2 Rh at 2.87 Å, 4 Mg at 3.00 Å and 6 Ca (2 at 3.31 and 4 at 3.47 Å) [icosahedron]", "Rh": "6 Mg at 2.87 Å and 6 Ca at 3.50 Å [icosahedron]"}, "lowest_mixture_of_other_formulas": [{"formula": "CaMg2Rh", "space_group": "Pnma", "share_of_atoms": 0.6, "formation_energy_eV_per_atom": -0.385, "structure_is_by_analogy": true}, {"formula": "CaMg2", "space_group": "P6_3/mmc", "share_of_atoms": 0.3, "formation_energy_eV_per_atom": -0.131, "structure_is_from": "the Materials Project"}, {"formula": "Ca5Rh", "space_group": "Pnma", "share_of_atoms": 0.1, "formation_energy_eV_per_atom": -0.215, "structure_is_from": "the Materials Project"}], "energy_above_that_mixture_meV_per_atom": 98}, "structure": {"cell": {"a": 5.993, "c": 13.755}, "sites": [["Ca", "6c", 0, 0, 0.3721], ["Mg", "9d", 0.5, 0, 0.5], ["Rh", "3a", 0, 0, 0]], "relaxed_in": "r²SCAN", "before_relaxation": {"source": "a calculated one from the Alexandria database", "space_group": "R-3m", "cell": {"a": 5.95, "c": 14.029}, "sites": [["Ca", "6c", 0, 0, 0.3718], ["Mg", "9d", 0.5, 0, 0.5], ["Rh", "3a", 0, 0, 0]]}}, "notes_on_the_results": {"notes": ["Its electrons could fill whole bands, but these overlap the next by at least 0.97 eV."]}, "run_times": {"relaxation_and_ground_state": ["The learned potential PET-MAD, first guess at the structure, which DFT may not use (6 atoms): 11 s on 4 vCPUs (AMD EPYC).", "r²SCAN single point, 7 runs: from 7 s (6 atoms, 4×4×4 k-mesh, spin-polarised) to 34 s (6 atoms, 676 k-points, spin-polarised) on 4 vCPUs (Intel Xeon), summing to 1.9 min.", "r²SCAN single point, 3 runs (spin-polarised, light settings): from 8 s (12 atoms, 108 k-points) to 28 s (24 atoms, 128 k-points) on 16 vCPUs (AMD EPYC), summing to 44 s.", "r²SCAN relaxation, 4 runs: from 8 s (6 atoms, 676 k-points, 5 steps) to 1.8 min (24 atoms, 100 k-points, spin-polarised, 6 steps) on 16 vCPUs (AMD EPYC), summing to 3.3 min.", "r²SCAN relaxation (6 atoms, 7×7×7 k-mesh, 5 steps): 9 s on 4 vCPUs (AMD EPYC).", "r²SCAN single point with band energies (6 atoms, 676 k-points, bands at 189 k-points, spin-polarised): 19 s on 16 vCPUs (AMD EPYC).", "Together these used 79 vCPU-minutes."]}}